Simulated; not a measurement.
{"formula": "Y2CSe", "space_group": "R-3m", "property": "surface energy and work function", "of": {"face": "(1 0 -1 1)", "termination": "half a plane of Se, with Y at 0.75 Å beneath it as cut"}, "method": {"name": "r²SCAN on a slab", "program": "dft", "known_error": "In our r²SCAN tests, work functions were 0.2 eV too low on average and up to 0.7 (37 faces of 16 crystals), and five elements' mean surface energies within 21% of measurement; compounds' are untested."}, "notes": ["The surface stress is rough: in our test on one face of a metal, it went from 0.8 to 1.9 N/m with the mesh and the thickness.", "The cut leaves half of one plane on each side, and a face that ends in a whole plane can have very different values.", "The cut breaks 12.0 Y–Se (2.92 Å), 8.0 Y–C (2.55 Å) and 8.0 Y–Y (3.44 Å) bonds per nm², for the two new faces together.", "The slab is bare and stoichiometric. A learned potential (PET-OMat) chose its cut and starting positions, from which r²SCAN relaxed it. A reconstruction may have been missed, and no other thickness was tried."], "caution": "Some of these results are doubtful; see the notes after them.", "values": {"surface_energy_J_per_m2": 1.26, "work_function_eV": null, "tensile_surface_stress_averaged_over_directions_N_per_m": 1.3, "outer_atoms_move_out_from_slab_middle_A": {"Se": 0.22}}, "structure": {"cell": {"a": 3.77, "c": 19.7}, "sites": [["Y", "6c", 0, 0, 0.2658], ["C", "3a", 0, 0, 0], ["Se", "3b", 0, 0, 0.5]], "relaxed_in": "r²SCAN", "starting_structure": "a calculated one from the Alexandria database", "slab": {"atoms": 40, "thickness_A": 16.1, "surface_cell": {"a": 6.92, "b": 7.54, "gamma": 74.2}}}, "ground_state": {"method": "r²SCAN", "program": "dft", "energy_above_hull_meV_per_atom": 0, "magnetic_order": "none"}, "notes_on_the_results": {"notes": ["The crystal has next to no gap, but the slab has one of 0.43 eV, and its Fermi level is taken at the middle of that. So its levels are unreliable, and aren't given as values.", "The remaining notes are on the crystal's structure and ground state.", "In r²SCAN, a gap as narrow as this crystal's is often half the real one, or less."]}, "run_times": {"this_property": ["The learned potential PET-OMat, first guess at the structure, which DFT may not use (4 atoms): 7 s on 4 vCPUs (AMD EPYC).", "The learned potential PET-OMat, screening and relaxations of candidate slabs, 3 runs (at most 112 atoms): from 22 s (1 face) to 92 s (13 faces) on 16 vCPUs (AMD EPYC), summing to 2.6 min.", "r²SCAN relaxation in a fixed cell (24 atoms, 50 k-points, cell with vacuum, 6 steps): 27 s on 16 vCPUs (AMD EPYC).", "r²SCAN single point (24 atoms, 105 k-points, cell with vacuum): 27 s on 16 vCPUs (AMD EPYC).", "r²SCAN single point (4 atoms, 2,520 k-points): 54 s on 4 vCPUs (AMD EPYC).", "r²SCAN single point with band energies (24 atoms, 105 k-points, bands at 26 k-points, cell with vacuum): 40 s on 16 vCPUs (AMD EPYC).", "r²SCAN relaxation in a fixed cell, 2 runs (cell with vacuum, 5 steps): 23 s (16 atoms, 60 k-points) and 65 s (40 atoms, 30 k-points) on 16 vCPUs (AMD EPYC).", "r²SCAN single point, 4 runs: from 17 s (16 atoms, 135 k-points, cell with vacuum) to 90 s (40 atoms, 64 k-points, cell with vacuum) on 16 vCPUs (AMD EPYC), summing to 2.7 min.", "r²SCAN single point with band energies, 2 runs (cell with vacuum): 24 s (16 atoms, 135 k-points, bands at 26 k-points) and 88 s (40 atoms, 64 k-points, bands at 20 k-points) on 16 vCPUs (AMD EPYC).", "Together these used 2.8 vCPU-hours.", "These runs were for 3 cuts of its faces together."]}}